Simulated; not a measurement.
{"formula": "Ir(SH)Se", "space_group": "P3m1", "property": "Mössbauer parameters", "of": {"nucleus": "193Ir"}, "method": {"name": "r²SCAN+rVV10", "program": "dft", "known_error": "These runs use's own PAW data, which differ from the ground state's."}, "notes": ["Spin–orbit coupling is left out, which can move the gradients at and beside Ir. In our tests it moved some heavy elements' by next to nothing, and Bi's in Bi₂Se₃ by over half.", "The remaining notes are on the crystal's structure and ground state.", "The gap in r²SCAN+rVV10 is typically 20 to 30% too narrow, by our tests.", "With spin–orbit coupling a gap in r²SCAN+rVV10 is usually too narrow, so it needn't be nearer the real one than the gap without."], "caution": "The crystal's structure or ground state is in some doubt; see the notes after the results.", "values": {"sites": {"Ir": {"isomer_shift_mm_per_s": -0.57, "quadrupole_splitting_mm_per_s": 2.06, "Vzz_1e21_V_per_m2": 13.3, "asymmetry": 0, "Vzz_axis": "along c"}}}, "structure": {"cell": {"a": 3.685, "c": 5.588}, "sites": [["Ir", "1a", 0, 0, 0], ["H", "1b", "1/3", "2/3", 0.4251], ["Se", "1c", "2/3", "1/3", 0.7626], ["S", "1b", "1/3", "2/3", 0.1815]], "relaxed_in": "r²SCAN+rVV10", "starting_structure": "a calculated one from the Alexandria database"}, "ground_state": {"method": "r²SCAN+rVV10", "program": "dft", "energy_above_hull_meV_per_atom": 31, "magnetic_order": "none"}, "notes_on_the_results": {"notes": ["The parameters are for atoms at rest. Velocities are for the γ ray of 73 keV. The splitting has the sign of eQVzz, for the ground level's tabulated quadrupole moment Q of +751 mb (Stone, IAEA, INDC(NDS)-0833, 2021).", "By Löwdin's projections in the DFT code, Ir's d orbitals hold 7.91 electrons, and dxy + dx²−y² − (dxz + dyz)/2 − dz² is −0.07, with z along the axis of Vzz. These counts move charge from anions to cations, so they compare only between sites with like neighbours, and to about 0.03 electron. A positive imbalance makes Vzz more positive, but uneven p orbitals, which aren't counted, often outweigh it.", "The isomer shift is against Ir metal, from the density at the nucleus by a straight line that is fitted to the measured shifts of 7 sites. So few sites make the known error itself unsure, and five of them are complex ions, which we calculated in salts of our own choice.", "The remaining notes are on the crystal's structure and ground state.", "The crystal's relaxation moved far from the starting structure.", "The crystal's relaxation began in space group Cm with 4 atoms in the primitive cell, and ended within 0.03 Å of the higher symmetry of space group P3m1."]}, "run_times": {"this_property": ["r²SCAN+rVV10 single point with electric field gradients (4 atoms, 576 k-points): 39 s on 4 vCPUs (Intel Xeon).", "r²SCAN+rVV10 single point (4 atoms, 576 k-points): 42 s on 4 vCPUs (Intel Xeon).", "Together these used 5.4 vCPU-minutes."]}}